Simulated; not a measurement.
{"formula": "MgRhAg2", "space_group": "P4/mmm", "property": "plasma frequency and Fermi velocity", "method": {"name": "r²SCAN", "program": "The DFT code and BoltzTraP2 26.3.1", "known_error": "In our tests on 28 metals, its plasma frequencies missed the measured ones by 13% in the median and were mostly too high, most of all in the magnets Fe and FeSn, at 1.7 and 2.6 times the measured."}, "notes": ["BoltzTraP2 interpolated the bands from 292 irreducible k-points. The sums over the Fermi surface are at 300 K, without spin–orbit coupling. The plasma frequency is Drude's, unscreened. All electrons are taken to have one mean free path λ, which isn't calculated. Correlations that make electrons heavier are left out."], "values": {"plasma_frequency_eV": 5.3, "rms_fermi_velocity_1e5_m_per_s": 6.12, "resistivity_times_mean_free_path_1e-16_ohm_m2": 11.9, "lowest_plasma_frequency_eV": 5.07, "highest_plasma_frequency_eV": 5.41, "resistivity_times_mean_free_path_along_best_axis_1e-16_ohm_m2": 11.6, "resistivity_times_mean_free_path_along_worst_axis_1e-16_ohm_m2": 12.5}, "structure": {"cell": {"a": 3.901, "c": 4.237}, "sites": [["Mg", "1a", 0, 0, 0], ["Rh", "1c", 0.5, 0.5, 0], ["Ag", "2e", 0, 0.5, 0.5]], "relaxed_in": "r²SCAN", "starting_structure": "a calculated one from the Alexandria database"}, "ground_state": {"method": "r²SCAN", "program": "dft", "energy_above_hull_meV_per_atom": 97, "magnetic_order": "none"}, "notes_on_the_results": {"notes": ["The plasma frequency is 5.41 eV in the ab plane and 5.07 along c, with a root mean square of 5.30. On their own k-mesh, these sums have 0.46 states per eV and atom at the Fermi level.", "The resistivity times λ is 11.6 × 10⁻¹⁶ Ω m² in the ab plane and 12.5 along c, with a harmonic mean of 11.9."]}, "run_times": {"this_property": ["r²SCAN single point with band energies, 3 runs (4 atoms, 686 k-points): from 8 s (bands at 120 k-points) to 21 s (bands at 320 k-points) on 4 vCPUs, summing to 45 s.", "BoltzTraP2, band interpolation and Boltzmann transport, 2 runs (4 atoms, 5 bands): 10 s (292 irreducible k-points) and 11 s (120 irreducible k-points) on 4 vCPUs (Intel Xeon).", "Together these used 4.4 vCPU-minutes."]}}